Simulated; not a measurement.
{"formula": "LaPdSn", "space_group": "P-62m", "property": "surface energy and work function", "of": {"face": "(1 1 -2 1)", "terminations": ["PdSn, with La at 0.49 Å beneath it as cut", "2 Pd, with 2 La at 0.24 Å beneath it as cut"]}, "method": {"name": "r²SCAN on a slab", "program": "dft", "known_error": "In our r²SCAN tests, work functions were 0.2 eV too low on average and up to 0.7 (37 faces of 16 crystals), and five elements' mean surface energies within 21% of measurement; compounds' are untested."}, "notes": ["The surface stress is rough: in our test on one face of a metal, it went from 0.8 to 1.9 N/m with the mesh and the thickness.", "The cut breaks 11.8 La–Sn (3.35 to 3.49 Å), 9.2 La–Pd (3.13 to 3.20 Å), 6.6 Pd–Sn (2.83 to 2.96 Å), 5.3 La–La (4.01 Å) and 2.6 Sn–Sn (3.29 Å) bonds per nm², for the two new faces together.", "The slab's two sides differ, so its energy and stress are their means, and any pair of numbers is in the order of the terminations.", "The slab is bare and stoichiometric. A learned potential (PET-OMat) chose its cut and starting positions, from which r²SCAN relaxed it, with its middle held. A reconstruction may have been missed, and no other thickness was tried.", "The values leave out spin–orbit coupling."], "values": {"mean_surface_energy_J_per_m2": 0.96, "work_function_eV": [3.87, 3.16], "mean_tensile_surface_stress_averaged_over_directions_N_per_m": 1.4, "outer_atoms_move_out_from_slab_middle_A": [{"Pd": -0.25, "Sn": -0.03}, {"Pd": -0.3}]}, "structure": {"cell": {"a": 7.7, "c": 4.213}, "sites": [["La", "3f", 0.4152, 0, 0], ["Pd", "1a", 0, 0, 0], ["Pd", "2d", "1/3", "2/3", 0.5], ["Sn", "3g", 0.7536, 0, 0.5]], "relaxed_in": "r²SCAN", "starting_structure": "a calculated one from the Materials Project", "slab": {"atoms": 36, "thickness_A": 11.4, "surface_cell": {"a": 8.78, "b": 8.78, "gamma": 98.9}}}, "ground_state": {"method": "r²SCAN", "program": "dft", "energy_above_hull_meV_per_atom": 0, "magnetic_order": "none"}, "run_times": {"this_property": ["The learned potential PET-OMat, first guess at the structure, which DFT may not use (9 atoms): 8 s on 4 vCPUs (Intel Xeon).", "The learned potential PET-OMat, screening and relaxations of candidate slabs, 3 runs (at most 112 atoms): from 22 s (1 face) to 2.7 min (10 faces) on 16 vCPUs, summing to 3.6 min.", "r²SCAN relaxation in a fixed cell, 4 runs (cell with vacuum, 5 steps): from 44 s (18 atoms, 45 k-points) to 2.3 min (36 atoms, 27 k-points) on 16 vCPUs (AMD EPYC), summing to 5.5 min.", "r²SCAN single point, 5 runs: from 55 s (18 atoms, 104 k-points, cell with vacuum) to 2.1 min (36 atoms, 52 k-points, cell with vacuum) on 16 vCPUs, summing to 7.7 min.", "r²SCAN single point, 3 runs (9 atoms): from 46 s (1,024 k-points) to 2.5 min (1,127 k-points) on 4 vCPUs (AMD EPYC), summing to 5.6 min.", "Together these used 4.8 vCPU-hours.", "These runs were for 4 cuts of its faces together."]}}